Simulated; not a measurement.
{"formula": "BaCa4Ag2", "space_group": "P2_1/m", "property": "plasma frequency and Fermi velocity", "method": {"name": "r²SCAN", "program": "The DFT code and BoltzTraP2 26.3.1", "known_error": "In our tests on 28 metals, its plasma frequencies missed the measured ones by 13% in the median and were mostly too high, most of all in the magnets Fe and FeSn, at 1.7 and 2.6 times the measured."}, "notes": ["BoltzTraP2 interpolated the bands from 2359 irreducible k-points. The sums over the Fermi surface are at 300 K, without spin–orbit coupling. The plasma frequency is Drude's, unscreened. All electrons are taken to have one mean free path λ, which isn't calculated. Correlations that make electrons heavier are left out.", "These are the figures of the magnetic order that is given, and can change much with that order."], "caution": "The crystal's structure or ground state is in some doubt; see the notes after the results.", "structure": {"cell": {"a": 8.488, "b": 6.994, "c": 9.113, "beta": 112.31}, "sites": [["Ba", "2e", 0.0051, 0.25, 0.3489], ["Ca", "2e", 0.3464, 0.25, 0.7711], ["Ca", "2e", 0.6052, 0.25, 0.4839], ["Ca", "4f", 0.2446, 0.0004, 0.0814], ["Ag", "2e", 0.5826, 0.25, 0.127], ["Ag", "2e", 0.9829, 0.25, 0.7841]], "relaxed_in": "r²SCAN", "starting_structure": "a calculated one from the Alexandria database"}, "values": {"plasma_frequency_eV": 2.48, "rms_fermi_velocity_1e5_m_per_s": 3.17, "resistivity_times_mean_free_path_1e-16_ohm_m2": 27.4, "lowest_plasma_frequency_eV": 2.22, "highest_plasma_frequency_eV": 2.65, "resistivity_times_mean_free_path_along_best_axis_1e-16_ohm_m2": 24.2, "resistivity_times_mean_free_path_along_worst_axis_1e-16_ohm_m2": 33.1, "spin_polarisation_of_current_percent": -3}, "ground_state": {"method": "r²SCAN", "program": "dft", "energy_above_hull_meV_per_atom": 47, "magnetic_order": "ferromagnetic", "kind_of_order_is_decided_in_this_method": false}, "notes_on_the_results": {"notes": ["The plasma frequency is 2.65 eV along a, 2.55 along b and 2.22 normal to the ab plane, with a root mean square of 2.48.", "The resistivity times λ is 24.2 × 10⁻¹⁶ Ω m² along a, 26.3 along b and 33.1 normal to the ab plane, with a harmonic mean of 27.4.", "The mean plasma frequency is 1.73 eV for the majority spin and 1.78 eV for the minority spin, which add in squares. In these sums the two spins have 0.45 and 0.39 states per eV and atom, with root-mean-square velocities of 3.01 and 3.35 × 10⁵ m/s. With one relaxation time, the current's spin polarisation is 3%, in favour of the minority spin.", "The remaining notes are on the crystal's structure and ground state.", "The magnetic order is undecided, since no order with opposed spins was tried. DFT often gives a metal weak moments that the real one lacks, so this one's may not be real."]}, "run_times": {"this_property": ["r²SCAN single point with band energies, 14 runs (14 atoms, 180 k-points, spin-polarised): from 63 s (bands at 328 k-points) to 3.9 min (bands at 320 k-points) on 16 vCPUs, summing to 27 min.", "BoltzTraP2, band interpolation and Boltzmann transport, 5 runs (14 atoms): from 3 s (17 bands, 48 irreducible k-points) to 29 s (19 bands, 2,359 irreducible k-points) on 4 vCPUs (Intel Xeon), summing to 44 s.", "Together these used 7.2 vCPU-hours."]}}